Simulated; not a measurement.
{"formula": "Hg2BeTe3", "space_group": "Cmc2_1", "property": "point defect", "of": {"defect": "Te on Hg's site"}, "method": {"name": "r²SCAN+rVV10 supercell at one k-point, searched from several starting structures in PBEsol, corrected for its size, and set against HSE06's band edges", "program": "VASP 6.6.1, with our DFT code for the band edges and the permittivity, and pydefect 0.10.1 for the correction", "known_error": "This sort of defect wasn't checked systematically, but donors' levels deeper than 0.1 eV were 0.4 eV from measured ones on average, and anion vacancies' 0.6 eV; formation energies were 0.5 eV off for Schottky and Frenkel pairs, nearly all in halides, and a like calculation of neutral oxygen vacancies was 0.8 eV off."}, "notes": ["Charges from +4 to −2 were calculated, in a supercell of 48 atoms whose images lie 10.5 Å apart. There, at one mean-value k-point, away from Γ, VASP relaxed 25 defect structures with PBEsol, and then, with r²SCAN+rVV10, the best at each charge that the defect held. A relaxation stops, often at its first step in the second functional, once it is predicted to gain under 4 meV more in the first or 8 meV in the second, and that gain is counted. One that runs out of steps may have up to 50 meV left. The size correction (after Kumagai and Oba) uses a static permittivity of 15.8 to 15.9 by axis.", "The remaining notes are on the crystal's structure and ground state.", "Without spin–orbit coupling, a narrow gap in r²SCAN+rVV10 of a compound of Sb, Te, Hg or Tl can be too wide as well as too narrow.", "With spin–orbit coupling a gap in r²SCAN+rVV10 is usually too narrow, so it needn't be nearer the real one than the gap without."], "caution": "Some of these results are doubtful; see the notes after them.", "values": {"host_band_gap_eV": 1.22, "stable_charges": [2, 1, 0, -2], "further_charges_may_be_stable": true, "transition_levels": [{"charges": "+2/+1", "above_valence_band_eV": 0.07, "below_conduction_band_eV": 1.15}, {"charges": "+1/0", "above_valence_band_eV": 0.17, "below_conduction_band_eV": 1.05}, {"charges": "0/-2", "above_valence_band_eV": 0.9, "below_conduction_band_eV": 0.32}], "formation_energy_with_fermi_level_at_valence_band_top_eV": {"+2": 1.09, "+1": 1.16, "0": 1.33, "-1": 2.28, "-2": 3.14}, "formation_energy_with_fermi_level_in_mid_gap_eV": 1.33, "growth_for_these_energies": {"favours_the_defect": "most", "chemical_potentials_from_elements_at_0_K_eV": {"Te": 0.0, "Hg": -0.32}, "in_equilibrium_with": ["the phases into which the crystal would decompose, in its place", "elemental Te", "solid HgTe from the Materials Project"]}, "opposite_growth": {"chemical_potentials_from_elements_at_0_K_eV": {"Te": -0.32, "Hg": 0.0}, "in_equilibrium_with": ["the phases into which the crystal would decompose, in its place", "elemental Hg", "solid HgTe from the Materials Project"], "adds_to_formation_energy_eV": 0.65}, "unpaired_electrons": {"+2": 0, "+1": 1, "0": 0, "-2": 0}, "capture_of_a_carrier": {"charge_before": -2, "captures": "hole", "zero_phonon_line_eV": 0.86, "relaxation_energy_eV": 0.28, "mean_phonon_energy_meV": 14, "huang_rhys_factor": 19.7, "classical_barrier_to_nonradiative_capture_eV": 0.29, "emission_peak_if_radiative_eV": 0.58, "emission_width_at_300_K_eV": 0.29}}, "structure": {"cell": {"a": 13.102, "b": 7.596, "c": 7.195}, "sites": [["Hg", "8b", 0.1584, 0.1696, 0], ["Be", "4a", 0, 0.3459, 0.494], ["Te", "4a", 0, 0.3686, 0.8377], ["Te", "8b", 0.1506, 0.1866, 0.391]], "relaxed_in": "r²SCAN+rVV10", "starting_structure": "a calculated one from the Open Quantum Materials Database"}, "ground_state": {"method": "r²SCAN+rVV10", "program": "our DFT code", "energy_above_hull_meV_per_atom": 13, "magnetic_order": "none"}, "notes_on_the_results": {"notes": ["Aligned by the mean electrostatic potential, HSE06's valence-band top lies 0.22 eV below r²SCAN+rVV10's, and its conduction-band bottom 0.19 eV above r²SCAN+rVV10's, whose gap is 0.81 eV with the supercell's settings. These values leave out spin–orbit coupling, which narrows the ground state's gap by 0.25 eV. Unless it is said below, a deep level stays put while those edges move, so its depth changes by that edge's shift.", "The level (0/−2) takes more than one electron at once, but there the charge −1 lies 0.04 eV higher, so near that a negative U isn't shown.", "At a charge of +2, it has 4 Te at 2.91 to 3.11 Å, where Hg had 4 Te at 2.82 Å. At a charge of +1, with one unpaired electron and 79% of the atoms' spin on two Te, it has 4 Te at 2.92 to 3.31 Å, where Hg had 4 Te at 2.82 Å, and lies 0.5 Å off the site. At a charge of 0, it has 3 Te at 2.86 to 3.03 Å, where Hg had 4 Te at 2.82 Å (of which 1 Te is now 3.62 Å away), and lies 0.9 Å off the site. At a charge of −2, it has 1 Hg at 2.78 Å and 2 Te at 2.80 to 2.99 Å, where Hg had 4 Te at 2.82 Å (of which 2 Te are now 3.61 to 3.79 Å away), and lies 1.5 Å off the site, and one Te atom has moved 1.0 Å away from the defect's site.", "These energies put the crystal 13 meV per atom above its competing phases of other formulas, which is within the functional's error, so it is taken as level with them, which narrows the chemical potentials' range or fixes them.", "At a charge of −2 the defect can capture a hole from the valence-band top, which frees 0.86 eV. The atoms then move, by 7.4 amu^½ Å in mass-weighted distance, and give 0.28 eV to phonons, so the emission peaks at 0.58 eV. Of that relaxation, 0.05 eV is the correction for the cell's size, mostly for the ions' polarisation beyond it. The motion and its forces are only those within the cell. By the forces that set off that motion, the phonons' mean energy is 14 meV, and so the Huang–Rhys factor is 20. That makes the band 0.15 eV wide at half its height in the cold, and 0.29 eV at 300 K. The two states' parabolas cross 0.29 eV up, which is the classical barrier to capture without light. Any error in HSE06's gap passes into these energies. This capture is at the level (−1/−2), 0.86 eV above the valence-band top and 0.36 eV below the conduction-band bottom. That isn't among the levels above, since the state at a charge of −1 misses being stable by 0.04 eV where it comes nearest. In that state, with one unpaired electron and 70% of the atoms' spin on two Te, it has 3 Te at 2.87 to 3.30 Å and 1 Hg at 2.92 Å, where Hg had 4 Te at 2.82 Å (of which 1 Te is now 3.68 Å away), and lies 1.2 Å off the site, and one Te atom has moved 0.8 Å away from the defect's site. Stiff modes rule the phonons' mean energy, so the Huang–Rhys factor is a lower bound. In our tests in GaN, this method's emission peaks were 0.15 to 0.9 eV too low.", "That near the valence-band top, and at so high a charge, (+2/+1) may not lie in the gap at all, given the error of the correction for the cell's size.", "The level (+2/+1) lies inside r²SCAN's own valence band, and would leave the gap if it moved with that edge to HSE06's. The level (+1/0) lies inside r²SCAN's own valence band, and would leave the gap if it moved with that edge to HSE06's. The charge +1 is stable by only 0.05 eV, which is within this method's error, so it may not be stable at all. Only the nearest neighbours are listed, so longer bonds may be left out."]}, "run_times": {"this_property": ["Our DFT code, r²SCAN single point, 2 runs (12 atoms): 13 s (36 k-points) and 36 s (120 k-points) on 4 vCPUs (AMD EPYC).", "Our DFT code, r²SCAN single point with band energies (12 atoms, 72 k-points, bands at 76 k-points): 22 s on 16 vCPUs (Intel Xeon).", "Our DFT code, r²SCAN single point with band energies, 2 runs (12 atoms, bands at 4 k-points): 16 s (64 k-points) and 22 s (72 k-points) on 4 vCPUs.", "Our DFT code, HSE06 single point with band energies (12 atoms, 48 k-points, bands at 1 k-point): 4.3 min on 16 vCPUs (AMD EPYC).", "Our DFT code, r²SCAN DFPT Γ-point phonons, permittivity and Born charges with their ground state (12 atoms, 72 k-points, further k-points of its own for the field's response): 1.9 min on 16 vCPUs (AMD EPYC).", "pydefect, finite-size charge corrections, 26 runs: 2 to 3 s each on 4 vCPUs, summing to 70 s.", "Its runs, timed or not, include those on the perfect crystal, and any on an element, but not those behind its hull of competing phases."]}}